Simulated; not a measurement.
{"formula": "LiTl(BF4)2", "space_group": "R-3", "property": "relaxed structure and formation energy", "method": {"name": "r²SCAN", "program": "our DFT code", "known_error": "On oxides and halides in our tests, it missed measured formation enthalpies by 0.07 eV per atom and volumes by 1% on average. Its competing phases and elements may have used any of our builds. Put on one zero, their energies agreed within 0.13 meV per atom in nine of ten, but about one magnetic run in fifty ended in another state."}, "notes": ["A learned potential took the relaxation's first steps, and DFT finished it. No distortion of lower symmetry was looked for, except any that an order of spins or orbitals brings, so the crystal may be unstable against one.", "The values with spin–orbit coupling rest on a further run, with no atom moved. All the others leave it out. In our tests on six compounds, our DFT code and VASP differed by 0.01 eV per atom on average in the coupling's effect on the formation energy.", "The hull is built from a list of measured and predicted phases of these elements, in the same method. Most of those were relaxed by a learned potential and then loosely by DFT, which in a few left the potential's cell as it was.", "Without spin–orbit coupling, which lowers free atoms of Tl, Pb, Bi and Po, the cohesive energy is too high.", "A label such as F1 counts that element's sites, in the structure's order.", "The formation energy is relative to bcc Li, hcp Tl, α-rhombohedral B and F₂ molecules.", "Our list of phases has no other structure of this formula, so none was compared.", "Without spin–orbit coupling, the gap in r²SCAN of a halide of Tl or Pb is typically about 10% too narrow.", "With spin–orbit coupling a gap in r²SCAN is usually too narrow, so it needn't be nearer the real one than the gap without."], "structure": {"cell": {"a": 4.869, "c": 22.312}, "sites": [["Li", "3a", 0, 0, 0], ["Tl", "3b", 0, 0, 0.5], ["B", "6c", 0, 0, 0.2612], ["F", "6c", 0, 0, 0.1975], ["F", "18f", 0.0417, 0.4178, 0.3861]], "relaxed_in": "r²SCAN", "before_relaxation": {"source": "a calculated one from the Alexandria database", "space_group": "R-3", "cell": {"a": 4.968, "c": 23.058}, "sites": [["Li", "3a", 0, 0, 0], ["Tl", "3b", 0, 0, 0.5], ["B", "6c", 0, 0, 0.2619], ["F", "6c", 0, 0, 0.1995], ["F", "18f", 0.042, 0.4239, 0.3859]]}}, "values": {"formation_energy_eV_per_atom": -3.004, "energy_above_hull_meV_per_atom": 0, "cohesive_energy_eV_per_atom": 4.93, "band_gap_eV": 6.43, "gap_is_direct": false, "least_direct_gap_eV": 6.9, "density_g_per_cm3": 4.19, "volume_Å3_per_atom": 12.73, "magnetic_order": "none", "formation_energy_with_spin_orbit_eV_per_atom": -2.987, "band_gap_with_spin_orbit_eV": 6.06, "least_direct_gap_with_spin_orbit_eV": 6.29, "dimensions_of_bonding": 3, "is_polar": false, "nearest_neighbours_Å": {"B–F": 1.4, "Li–F": 2.03, "Tl–F": 2.89}, "neighbours": {"Li": "6 F at 2.03 Å [LiF₆ octahedron]", "Tl": "12 F (6 at 2.89 and 6 at 3.20 Å)", "B": "4 F (3 at 1.40 and 1 at 1.42 Å)", "F1": "1 B at 1.42 Å and 3 Tl at 2.89 Å", "F2": "1 B at 1.40 Å, 1 Li at 2.03 Å and 1 Tl at 3.20 Å"}, "shortest_distances_of_other_pairs_Å": {"Tl–B": 3.51}, "lowest_mixture_of_other_formulas": [{"formula": "TlBF4", "space_group": "Pnma", "share_of_atoms": 0.5, "formation_energy_eV_per_atom": -2.831, "structure_is_from": "the Materials Project"}, {"formula": "LiBF4", "space_group": "Cmcm", "share_of_atoms": 0.5, "formation_energy_eV_per_atom": -3.177, "structure_is_from": "our own calculations"}], "energy_above_that_mixture_meV_per_atom": 0}, "notes_on_the_results": {"notes": ["Through its 6 F, Li shares corners with 6 Tl and 6 B. Through its 12 F, Tl shares edges with 6 Tl and 6 B, and corners with 6 Li. Through its 4 F, B shares edges with 3 Tl, and corners with 3 Li.", "The LiBF₄ in the mixture lies 5 meV per atom below a measured form, which is in space group P3_121 (COD 1505727).", "The relaxed crystal is itself among the listed phases, one from Alexandria.", "No moments survive from a start with parallel spins.", "The band gap is indirect, from a point near k = (0.62, −0.31, 0.5) to the zone-boundary point k = (0, 0, 1.5). The least direct gap lies at the zone-boundary point k = (0, 0.5, 1). Here k is in the reciprocal axes of the conventional cell."]}, "run_times": {"relaxation_and_ground_state": ["The learned potential PET-MAD, first guess at the structure, which DFT may not use (12 atoms): 7 s on 4 vCPUs (AMD EPYC).", "Our DFT code, r²SCAN single point, 2 runs (12 atoms): 4 s (49 k-points) and 10 s (64 k-points, spin-polarised) on 4 vCPUs (Intel Xeon).", "Our DFT code, r²SCAN relaxation (12 atoms, 64 k-points, 7 steps): 14 s on 4 vCPUs (Intel Xeon).", "Our DFT code, r²SCAN relaxation (12 atoms, 256 k-points, 2 steps): 10 s on 16 vCPUs (Intel Xeon).", "Our DFT code, r²SCAN single point with band energies, 2 runs (12 atoms, 64 k-points): 10 s (bands at 41 k-points) and 11 s (bands at 69 k-points) on 4 vCPUs (Intel Xeon).", "Our DFT code, r²SCAN+SOC single point with band energies, 2 runs (12 atoms, 49 k-points): 8 s (bands at 10 k-points) and 8 s (with a search for the band edges over many further k-points) on 16 vCPUs (Intel Xeon).", "Together these used 11 vCPU-minutes."]}}